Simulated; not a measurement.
{"formula": "AuBiAs2", "space_group": "C2/m", "property": "orbital make-up of the electronic states", "method": {"name": "r²SCAN, with Löwdin's projections of the states", "program": "our DFT code", "known_error": "In our tests on 61 crystals, our DFT code and VASP agreed within 0.05 eV on a centre and 1 point on a share nine times in ten, but another choice of orbitals often changes a share by 10 to 60% of itself, and typically moves a centre by 0.1 eV, or by 0.3 for an early metal's d and 0.7 for a metal's p."}, "notes": ["Our DFT code projects the states on free atoms' orbitals, made orthogonal by Löwdin's method, and our own script averages over energy, so counts and shares are approximate.", "A shell's centre is the mean energy of the middle 80% of its filled states, over all its element's atoms, and its marks are the means around their 10% and 90% points. Its count includes its share of the bonds, so a formally empty shell has one too.", "Energies are from the Fermi level, and states are counted down to −12 eV, or −17 for Bi 6s, Bi 6p, As 4s and As 4p. A shell may have gaps between its marks, so its centre is a mean and needn't be a level. Weight in a distant band can pull a mark far out, and the centre too.", "Densities of states are of both spins, and are converged to about 5%, except beside narrow peaks and in dips. Those at the Fermi level are averaged over about 0.1 eV, so beside a steep edge they take in its tail.", "The rest of the states lies in shells that aren't named, such as most elements' outer s, or in no orbital, as between the atoms. Most metals' empty p shells aren't projected on, so their neighbours' counts and shares take in part of that weight.", "These states are calculated without spin–orbit coupling, which would split Au 5d and Bi 6p."], "values": {"filled_shells": {"Au 5d": {"electrons_per_atom": 9.6, "centre_eV": -4.88, "lower_mark_eV": -5.9, "upper_mark_eV": -3.4}, "Bi 6s": {"electrons_per_atom": 1.9, "centre_eV": -11.02, "lower_mark_eV": -12.5, "upper_mark_eV": -5.1}, "Bi 6p": {"electrons_per_atom": 3.1, "centre_eV": -3.24, "lower_mark_eV": -7.0, "upper_mark_eV": -0.5}, "As 4s": {"electrons_per_atom": 1.8, "centre_eV": -11.2, "lower_mark_eV": -14.2, "upper_mark_eV": -5.2}, "As 4p": {"electrons_per_atom": 3.3, "centre_eV": -3.86, "lower_mark_eV": -8.8, "upper_mark_eV": -1.5}}, "states_at_the_fermi_level_per_eV_per_atom": 0.3, "mean_states_per_eV_per_atom_in_ranges_from_the_fermi_level": {"−1.5 to 0 eV": 0.34, "−0.3 to 0 eV": 0.29, "0 to 0.3 eV": 0.32, "0 to 1.5 eV": 0.36}, "shares_at_the_fermi_level_percent": {"Bi 6p": 46, "As 4p": 27, "Au 5d": 11, "As 4s": 6, "Bi 6s": 2, "the rest": 8}, "states_at_the_fermi_level_per_eV_per_atom_of_its_element": {"Au 5d": 0.13, "Bi 6s": 0.023, "Bi 6p": 0.55, "As 4s": 0.038, "As 4p": 0.16}}, "structure": {"cell": {"a": 11.811, "b": 3.605, "c": 4.837, "beta": 110.63}, "sites": [["Au", "2a", 0, 0, 0], ["Bi", "2d", 0, 0.5, 0.5], ["As", "4i", 0.2334, 0, 0.1545]], "relaxed_in": "r²SCAN", "starting_structure": "a calculated one from the Alexandria database"}, "ground_state": {"method": "r²SCAN", "program": "our DFT code", "energy_above_hull_meV_per_atom": 33, "magnetic_order": "none"}, "notes_on_the_results": {"notes": ["Within 1.5 eV of the Fermi level the density of states, per eV and atom and averaged over about 0.1 eV, is highest (0.54) at the upper end of that range. Within 1.5 eV of the Fermi level it is lowest (0.29) at −0.10 eV."]}, "run_times": {"this_property": ["Our DFT code, r²SCAN single point with density of states (4 atoms, 800 k-points, 5,415-point k-mesh for the density of states): 32 s on 16 vCPUs (AMD EPYC)."]}}